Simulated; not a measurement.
{"formula": "Pb4GeS5", "space_group": "I4", "property": "relaxed structure and formation energy", "method": {"name": "r²SCAN+rVV10", "program": "dft"}, "notes": ["A learned potential took the relaxation's first steps, and DFT finished it. No distortion of lower symmetry was looked for, except any that an order of spins or orbitals brings, so the crystal may be unstable against one.", "The values with spin–orbit coupling rest on a further run, with no atom moved. All the others leave it out. In our tests on four compounds of Pb, formation energies lay 0.12 eV per atom below measured enthalpies on average without the coupling, and 0.03 below with it.", "The hull is built from a list of measured and predicted phases of these elements, in the same method. Most of those were relaxed by a learned potential and then loosely by DFT, which in a few left the potential's cell as it was.", "Without spin–orbit coupling, which lowers free atoms of Tl, Pb, Bi and Po, the cohesive energy is too high.", "A label such as S1 counts that element's sites, in the structure's order.", "The formation energy is relative to fcc Pb, diamond Ge and orthorhombic S₈.", "Our list of phases has no other structure of this formula, so none was compared.", "Its two gaps alone don't show whether spin–orbit coupling has inverted the bands.", "Without spin–orbit coupling, the gap in r²SCAN+rVV10 of a compound of Pb, Bi or Po can be far wider than the real one, as it is in PbTe and Bi₂Te₃.", "With spin–orbit coupling a gap in r²SCAN+rVV10 is usually too narrow, unless the bands are inverted, so it needn't be nearer the real one than the gap without."], "values": {"formation_energy_eV_per_atom": -0.56, "energy_above_hull_meV_per_atom": 48, "cohesive_energy_eV_per_atom": 3.75, "band_gap_eV": 0.75, "gap_is_direct": true, "least_direct_gap_eV": 0.75, "density_g_per_cm3": 6.98, "volume_Å3_per_atom": 25.25, "magnetic_order": "none", "formation_energy_with_spin_orbit_eV_per_atom": -0.466, "band_gap_with_spin_orbit_eV": 0.36, "least_direct_gap_with_spin_orbit_eV": 0.36, "dimensions_of_bonding": 3, "is_polar": true, "nearest_neighbours_Å": {"Ge–S": 2.38, "Pb–S": 2.91}, "neighbours": {"Pb": "6 S at 2.91 to 3.04 Å [PbS₆ octahedron, angles 79 to 96°]", "Ge": "5 S (1 at 2.38 and 4 at 2.81 Å) [GeS₅ square pyramid]", "S1": "1 Ge at 2.38 Å and 4 Pb at 2.97 Å", "S2": "1 Ge at 2.81 Å and 5 Pb at 2.91 to 3.04 Å"}, "lowest_mixture_of_other_formulas": [{"formula": "PbS", "space_group": "Fm-3m", "share_of_atoms": 0.6, "formation_energy_eV_per_atom": -0.671, "structure_is_from": "the Materials Project"}, {"formula": "Pb2GeS4", "space_group": "P2_1/c", "share_of_atoms": 0.35, "formation_energy_eV_per_atom": -0.586, "structure_is_from": "the Materials Project"}, {"formula": "Ge", "share_of_atoms": 0.05}], "energy_above_that_mixture_meV_per_atom": 48}, "structure": {"cell": {"a": 9.239, "c": 5.916}, "sites": [["Pb", "8c", 0.1005, 0.3011, 0], ["Ge", "2a", 0, 0, 0.4778], ["S", "2a", 0, 0, 0.0756], ["S", "8c", 0.0968, 0.2881, 0.5088]], "relaxed_in": "r²SCAN+rVV10", "before_relaxation": {"source": "a calculated one from the Alexandria database", "space_group": "I4", "cell": {"a": 9.331, "c": 5.986}, "sites": [["Pb", "8c", 0.1009, 0.3011, 0], ["Ge", "2a", 0, 0, 0.4734], ["S", "2a", 0, 0, 0.0703], ["S", "8c", 0.0965, 0.2877, 0.5118]]}}, "notes_on_the_results": {"notes": ["Through its 6 S, Pb shares edges with 9 Pb and 2 Ge, and corners with 5 Pb (Pb–S–Pb 163 to 175°) and 2 Ge. Through its 5 S, Ge shares edges with 8 Pb, and corners with 8 Pb.", "No moments survive from a start with parallel spins.", "The band gap is direct, at the zone-boundary point k = (0.5, 0, 0.5). Here k is in the reciprocal axes of the conventional cell."], "on_the_method": {"known_error": "On compounds with a large volume per atom in our tests, it missed measured formation enthalpies by 0.06 eV per atom and volumes by 1.7% on average. Its competing phases and elements may have used any of our builds. Put on one zero, their energies agreed within 0.13 meV per atom in nine of ten, but about one magnetic run in fifty ended in another state."}}, "run_times": {"relaxation_and_ground_state": ["The learned potential PET-MAD, first guess at the structure, which DFT may not use (10 atoms): 17 s on 4 vCPUs (Intel Xeon).", "r²SCAN+rVV10 single point, 2 runs (10 atoms): 9 s (45 k-points) and 11 s (32 k-points, spin-polarised) on 4 vCPUs (Intel Xeon).", "r²SCAN+rVV10 relaxation, 2 runs (10 atoms): 7 s (160 k-points, 2 steps) and 8 s (96 k-points, 7 steps) on 16 vCPUs.", "r²SCAN+rVV10 single point with band energies (10 atoms, 96 k-points, bands at 92 k-points): 10 s on 16 vCPUs (Intel Xeon).", "r²SCAN+rVV10 single point with band energies (10 atoms, 96 k-points, bands at 27 k-points): 15 s on 4 vCPUs (Intel Xeon).", "r²SCAN+rVV10+SOC single point with band energies, 2 runs (10 atoms, 45 k-points): 9 s (bands at 8 k-points) and 12 s (with a search for the band edges over many further k-points) on 16 vCPUs (Intel Xeon).", "Together these used 16 vCPU-minutes."]}}